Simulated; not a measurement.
{"formula": "TaCo2Cu", "space_group": "P4/mmm", "property": "magnetocrystalline anisotropy and orbital moments", "method": {"name": "r²SCAN with spin–orbit coupling, in the projected form, by second variation, summed by tetrahedra, without the spins' canting", "program": "dft", "known_error": "On 20 ferromagnetic metals in our tests, given their measured structures and orders, it had the measured easy direction for 16 and the anisotropy constant within a factor of two for 10, but another order can reverse its sign. r²SCAN has no unique form for spins that can tilt. On 60 random magnets with small cells, in the DFT code but with smearing, older PAW data and coarser k-meshes, the spin–orbit part in its multicollinear form, which we trust less, differed from the projected form's by a median of 21%, and had the other sign for 6."}, "notes": ["With so heavy an element, second variation can be a third off a self-consistent result.", "The anisotropy is for 0 K, and includes the dipolar energy. We haven't tested the orbital moments against measurements.", "The remaining notes are on the crystal's structure and ground state.", "r²SCAN puts the magnetic metals Cr, Fe and Co too low in energy beside many of their compounds, so one that has been made can seem unstable, most of all where that element is among its competing phases."], "caution": "The crystal's structure or ground state is in some doubt; see the notes after the results.", "structure": {"cell": {"a": 3.81, "c": 3.334}, "sites": [["Ta", "1a", 0, 0, 0], ["Co", "2e", 0, 0.5, 0.5], ["Cu", "1c", 0.5, 0.5, 0]], "relaxed_in": "r²SCAN", "starting_structure": "a calculated one from the Alexandria database"}, "values": {"anisotropy_constant_MJ_per_m3": 0.53, "anisotropy_energy_meV_per_magnetic_atom": 0.08, "easy_axis": "c", "direction_is_clear_of_the_k_point_error": true, "orbital_moments_μB": {"spins along c": {"Co": 0.03}, "spins along a": {"Co": 0.029}}}, "ground_state": {"method": "r²SCAN", "program": "dft", "energy_above_hull_meV_per_atom": 92, "magnetic_order": "antiferromagnetic"}, "notes_on_the_results": {"notes": ["In the calculated order, spins are parallel out to 2.69 Å, and opposed in all of the Co–Co pairs at 3.33 Å and in none at 3.81 Å. The real crystal's pattern can be another.", "Spin–orbit coupling is added to the collinear state by second variation. In r²SCAN the spin moments within atomic spheres are Co ±0.59 μB.", "The easy axis is c. Spins at right angles to it, along a, cost 0.080 meV per magnetic atom more, so K = 0.53 MJ/m³, to within about 0.02 from the k-points and how they are summed.", "In meV per magnetic atom, the energy along a less that along c is made of +0.088 from spin–orbit coupling in second variation with smearing, −0.004 from removing the smearing and −0.004 from the dipolar fields between the atoms (without a sample's shape). Half the change in each element's spin–orbit energy is Ta +0.029, Co +0.065, Cu −0.014. That splits what two elements cause together equally between them, and would add up to the first part if second order were exact.", "Orbital moments are means over a site's atoms, projected on orthogonalised (Löwdin) atomic orbitals, in second variation, and positive where parallel to the atom's spin.", "The dipolar part is summed over the spin density of the run without spin–orbit coupling. It leaves out each atom's field on itself, taking an atom to be all the points that lie nearest to it.", "In its projected form, r²SCAN sees the spin density only along the direction that is being tested, so a tilt of the spins away from that direction has no exchange field. Symmetry lets the spins cant when they lie along some of these directions. The projected form leaves out the energy of that canting, which can exceed the whole anisotropy, and reverse its sign.", "The finest k-mesh has 11,664 points. The directions' energies are summed on it by tetrahedra, which have no smearing but converge more slowly with the k-mesh. The density, the spin and orbital moments and the elements' shares have a Gaussian smearing of 0.1 eV. The PAW data and the cutoff, of 561 eV, are the defaults of the DFT code.", "The remaining notes are on the crystal's structure and ground state.", "Another structure of this formula, one built by analogy with a form of TaRh₂Cu, in space group Fm-3m, lies 58 meV per atom below the crystal.", "DFT often gives a metal weak moments that the real one lacks, so this one's may not be real."]}, "run_times": {"this_property": ["r²SCAN single point (8 atoms, 432 k-points, spin-polarised): 22 s on 4 vCPUs (Intel Xeon).", "NumPy and SciPy, dipolar sum over the spin density: 3 s on 4 vCPUs (Intel Xeon).", "r²SCAN single point with force-theorem magnetic anisotropy, continued from the converged state, 2 runs (8 atoms, 432 k-points, spin-polarised): 2.5 min (3,456-point k-mesh for the non-self-consistent bands) and 5.4 min (11,664-point k-mesh for the non-self-consistent bands) on 4 vCPUs (Intel Xeon).", "Together these used 33 vCPU-minutes."]}}